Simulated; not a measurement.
{"formula": "Rb2TeS", "space_group": "Pnma", "property": "relaxed structure and formation energy", "method": {"name": "r²SCAN+rVV10", "program": "dft", "known_error": "On compounds with a large volume per atom in our tests, it missed measured formation enthalpies by 0.06 eV per atom and volumes by 1.7% on average. Its competing phases and elements may have used any of our builds. Put on one zero, their energies agreed within 0.13 meV per atom in nine of ten, but about one magnetic run in fifty ended in another state."}, "notes": ["A learned potential took the relaxation's first steps, and DFT finished it. No distortion of lower symmetry was looked for, except any that an order of spins or orbitals brings, so the crystal may be unstable against one.", "The values with spin–orbit coupling rest on a further run, with no atom moved. All the others leave it out.", "The hull is built from a list of measured and predicted phases of these elements, in the same method. Most of those were relaxed by a learned potential and then loosely by DFT, which in a few left the potential's cell as it was.", "The formation energy is relative to bcc Rb, trigonal Te and orthorhombic S₈.", "Our list of phases has no other structure of this formula, so none was compared.", "The gap in r²SCAN+rVV10 is typically 20 to 30% too narrow, by our tests."], "values": {"formation_energy_eV_per_atom": -1.076, "energy_above_hull_meV_per_atom": 2, "cohesive_energy_eV_per_atom": 2.89, "band_gap_eV": 2.13, "gap_is_direct": false, "least_direct_gap_eV": 2.15, "density_g_per_cm3": 3.85, "volume_Å3_per_atom": 35.66, "magnetic_order": "none", "formation_energy_with_spin_orbit_eV_per_atom": -1.075, "band_gap_with_spin_orbit_eV": 2.08, "least_direct_gap_with_spin_orbit_eV": 2.1, "dimensions_of_bonding": 3, "is_polar": false, "nearest_neighbours_Å": {"Te–S": 2.56, "Rb–S": 3.29}, "neighbours": {"Rb": "3 S (1 at 3.29, 1 at 3.35 and 1 at 3.37 Å), 4 Te (1 at 3.66, 2 at 3.72 and 1 at 3.82 Å) and 2 Rb at 3.77 and 3.87 Å", "Te": "1 S at 2.56 Å and 8 Rb (2 at 3.66, 4 at 3.72 and 2 at 3.82 Å)", "S": "1 Te at 2.56 Å and 6 Rb (2 at 3.29, 2 at 3.35 and 2 at 3.37 Å)"}, "lowest_mixture_of_other_formulas": [{"formula": "Rb2TeS2", "space_group": "Cmc2_1", "share_of_atoms": 0.5, "formation_energy_eV_per_atom": -0.995, "structure_is_by_analogy": true}, {"formula": "Rb5Te3", "space_group": "I4/m", "share_of_atoms": 0.4, "formation_energy_eV_per_atom": -1.175, "structure_is_by_analogy": true}, {"formula": "Rb2S2", "space_group": "P-62m", "share_of_atoms": 0.1, "formation_energy_eV_per_atom": -1.103, "structure_is_from": "the Materials Project"}], "energy_above_that_mixture_meV_per_atom": 2}, "structure": {"cell": {"a": 9.154, "b": 9.547, "c": 6.529}, "sites": [["Rb", "8d", 0.1201, 0.0524, 0.2314], ["Te", "4c", 0.1336, 0.25, 0.7222], ["S", "4c", 0.3595, 0.25, 0.49]], "relaxed_in": "r²SCAN+rVV10", "before_relaxation": {"source": "a calculated one from the Alexandria database", "space_group": "Pnma", "cell": {"a": 9.221, "b": 9.731, "c": 6.666}, "sites": [["Rb", "8d", 0.1231, 0.0526, 0.2372], ["Te", "4c", 0.1283, 0.25, 0.7325], ["S", "4c", 0.3649, 0.25, 0.5054]]}}, "notes_on_the_results": {"notes": ["No moments survive from a start with parallel spins.", "The band gap is indirect, from Γ to a point near k = (0, 0, 0.25). At their nearest, the two edges' k-points lie 0.24 Å⁻¹ apart. The least direct gap lies at a point near k = (0, 0, 0.2). Here k is in the reciprocal axes of the conventional cell."]}, "run_times": {"relaxation_and_ground_state": ["The learned potential PET-MAD, first guess at the structure, which DFT may not use (16 atoms): 12 s on 4 vCPUs (Intel Xeon).", "r²SCAN+rVV10 single point, 2 runs (16 atoms): 7 s (12 k-points) and 12 s (16 k-points, spin-polarised) on 4 vCPUs (AMD EPYC 9R45).", "r²SCAN+rVV10 relaxation (16 atoms, 16 k-points, 9 steps): 54 s on 4 vCPUs (Intel Xeon Platinum 8375C).", "r²SCAN+rVV10 relaxation (16 atoms, 72 k-points, 2 steps): 7 s on 16 vCPUs (AMD EPYC).", "r²SCAN+rVV10 single point with band energies (16 atoms, 16 k-points, bands at 58 k-points): 3 s on one H100 GPU.", "r²SCAN+rVV10 single point with band energies (16 atoms, 16 k-points, bands at 19 k-points): 21 s on 4 vCPUs (Intel Xeon Platinum 8488C).", "r²SCAN+rVV10+SOC single point with band energies (16 atoms, 12 k-points, bands at 15 k-points): 3 s on one H100 GPU.", "Together these used 8.9 vCPU-minutes and 6 s of an H100."]}}